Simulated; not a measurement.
{"material": "rutile TiO₂ with 1 Zn for Ti and 1 W for Ti in 16 formula units, in the lowest arrangement found, stress-free", "wanted": "its permittivity, soft modes and gap, as a capacitor's dielectric", "series": ["rutile TiO₂ with 1 Zn for Ti in 16 formula units, made neutral, in the lowest arrangement found, stress-free: what makes it neutral changes", "rutile TiO₂ with n times 1 Zn for Ti and 1 W for Ti, in the lowest arrangement found, stress-free: the share changes", "rutile TiO₂ with 1 M for Ti and 1 W for Ti in 16 formula units, in the lowest arrangement found, stress-free: M changes"], "method": "Plane-wave PAW DFT in VASP 6.6.1 (a patched build, r10), at 0 K and without spin, in a neutral periodic cell, Ti₁₄ZnWO₃₂. It has a cutoff of 600 eV, mostly the GW potentials, a correction for Pulay stress, and 8 k-points, moved a quarter of a step off Γ. The learned potential PET-MAD relaxed all 6 distinct arrangements of the added and missing atoms. It then searched for distortions from 190 shaken starts, and PBEsol relaxed its lowest 4 minima and went on from the lowest. The arrangements had two searches, of which the second and longer favoured symmetric ones, and replaced the first only if PBEsol put it 3 meV per formula unit lower. Each functional relaxed the atoms and the lattice itself, and went on downhill wherever a vibration at Γ was unstable, alone or with a strain, whose stiffness was taken from the learned potential. So only distortions with this cell's period were tried. Force constants are by central differences: along all 141 directions in PBEsol, and along the soft and polar ones (21 in r²SCAN+rVV10 and 22 in the LDA) in the others, with PBEsol's between the rest. Optical permittivities and Born charges are by perturbation theory, which VASP doesn't have for meta-GGAs. So each permittivity that is labelled r²SCAN+rVV10 has that functional's structure and forces, but PBEsol's optical part and Born charges on that structure. For fields of 1 MV/cm, the atoms are relaxed at fixed strain under the field's forces on their zero-field Born charges, with the symmetry that the field leaves. Gaps are on a finer mesh through Γ. A hybrid's is for the r²SCAN+rVV10 structure, as PBEsol's gap there plus the hybrid's change from it on a coarse mesh. The dielectric-dependent hybrid is PBE0 with its share of exact exchange set to 1 over PBEsol's mean optical permittivity there. In r²SCAN+rVV10 the force on an atom of Zn has a numerical ripple as it crosses the real-space grid. That was measured by sliding the whole crystal rigidly, at one k-point, and taken off the force constants, though some of it remains in the structure and in the values in a field. ", "definitions": "Permittivities are relative and at fixed strain, for one domain with classical ions at 0 K, and have no part from moving walls, hopping defects or carriers. a, b and c are the conventional axes of the ideal rutile structure, as this cell deforms them. Where it shears them, values along a, b and c are along the three perpendicular directions that lie nearest to them. A mean is a third of the trace. A numerical range is for every force constant being 0.1 eV/Å² stiffer or softer, and a permittivity is given as over a value where a direction that carries a dipole is too flat to resolve. The permittivity between two fields is the change in electric displacement over the change in field, each applied to the relaxed cell. An axis's soft mode is the lowest transverse vibration that gives at least a tenth of the ions' permittivity along it, or else the one that gives most. Where several give about a tenth, a slight change in the forces can change which that is. A negative frequency is an imaginary one. A polar distortion is one that allows a polarisation which the ions on their ideal sites wouldn't, and may be only a dopant's off-centring. Shifts are from the nearest ideal sites, less the anions' mean shift. Their polarisation has no part from the electrons, and includes that of the atoms that move around a dopant or vacancy, which isn't ferroelectricity. Space groups hold within 0.012 Å, and coordinations are Hoppe's effective ones. A cell's framework is the bonds of the cations on Ti's sites, up to 1.3 times each one's mean length. The cell counts as its phase while it keeps most of the ideal framework's bonds, gains few others, and keeps roughly its shape, so it may be tilted, distorted, or rebuilt around a dopant.", "known_errors": ["Against measurements, where the first method is judged by marks that were set beforehand. In these checks alone, a cell with any polar distortion counts as having a 1/ε of 0, since none of the measured crystals is ferroelectric.", "1/ε of rutile, anatase, SnO₂ and GeO₂ at room temperature, in r²SCAN+rVV10, PBEsol and the LDA: 7 values are off by a mean 27%, 31% and 21%, or with signs −23%, −31% and −19% (mark 20%). That misses.", "1/ε of rutile, titanates and BaZrO₃ under 50 K, in r²SCAN+rVV10, PBEsol and the LDA: 6 values are off by a mean 32%, 49% and 31%, or with signs −27%, −49% and −2.7% (mark 20%). That misses.", "1/ε between undoped oxides or their axes, in r²SCAN+rVV10, PBEsol and the LDA: 20 changes are off by 23%, 24% and 26% of their mean size (mark 50%); the sign is right in 20, 20 and 20 of 20 (mark 80%). That passes. Scored again afterwards, with each polar cell's own permittivity: 20 changes are off by 24%, 26% and 26% of their mean size; the sign is right in 20, 19 and 20 of 20.", "1/ε with doping or alloying, in rutile, perovskites and MgO, where Al in rutile has only a sign, in r²SCAN+rVV10, PBEsol and the LDA: 7 changes are off by 132%, 122% and 136% of their mean size (mark 50%); the sign is right in 8, 5 and 7 of 10 (mark 80%). That misses. Scored again afterwards, with each polar cell's own permittivity: 7 changes are off by 62%, 72% and 63% of their mean size; the sign is right in 8, 6 and 7 of 10.", "SrTiO₃'s permittivity between ±1 MV/cm at room temperature, from a fit that is probably extrapolated, and which of two directions in rutile a field lowers more, in r²SCAN+rVV10, PBEsol and the LDA: 1 value is off by 39%, 54% and 17%, or with signs 39%, 54% and 17% (mark 30%); the sign is right in 1, 1 and 1 of 1 (mark 100%). That misses.", "Undoped oxides' soft modes at room temperature, in r²SCAN+rVV10, PBEsol and the LDA: 11 values are off by a mean 17%, 27% and 15%, or with signs −14%, −27% and −9% (mark 15%). That misses.", "Undoped oxides' lattice constants at room temperature, in r²SCAN+rVV10, PBEsol and the LDA: 12 values are off by a mean 0.2%, 0.3% and 1.2%, or with signs −0.2%, −0.3% and −1.2% (mark 0.5%). That passes.", "Undoped oxides' optical permittivity, which for the first method is PBEsol's on its structure, in r²SCAN+rVV10, PBEsol and the LDA: 7 values are off by a mean 15%, 16% and 15%, or with signs 15%, 16% and 15% (mark 10%). That misses.", "Undoped oxides' gaps, mostly optical ones, in HSE06, the dielectric-dependent hybrid, r²SCAN+rVV10, PBEsol and the LDA: 18 values are off by a mean 8%, 6%, 29%, 42% and 40%, or with signs −2.6%, 3.0%, −29%, −42% and −40% (mark 10%); 11 changes are off by 38%, 20%, 38%, 48% and 43% of their mean size (mark 50%); the sign is right in 10, 11, 10, 9 and 10 of 11 (mark 80%). That passes.", "Undoped rutile TiO₂ is much too soft here. Its permittivity in r²SCAN+rVV10 is about 270 along a and 440 along c, against a measured 90 and 167 at room temperature, and 115 and 251 at 4 K (Samara and Peercy). So it probably turns polar too readily with strain or dopants. In PBEsol even the stress-free crystal distorts, by its vibration at (½, ½, ¼), which the real one doesn't.", "A ferroelectric cell's permittivity is that of one frozen domain. So a dopant or strain that makes it more polar can lower it here, and yet raise it at room temperature, by bringing the Curie point nearer. No such permittivity has a check against measurements.", "A finer k-mesh moved a soft mode's force constant by up to 0.1 eV/Å² in rutile, anatase and SrTiO₃, which is about 3% of a permittivity of 100, and 30% of one of 1,000. Equivalent axes can differ by as much. Four cases were repeated whole on finer meshes, which moved their gaps by under 1%.", "In the first 63 repeats in Quantum ESPRESSO, with other potentials, PBEsol's 1/ε differed by a median 3%. Soft crystals differed more: KTaO₃'s permittivity was about 330 here and 2,500 there, and BaO's 109 and 75.", "A doped cell is one arrangement, and not an average over them. So the arrangement, and the cell's shape, can decide the sign of a change, and of a trend with the share.", "The learned potential slightly favours polar forms. Of the first 135 cells that were searched again from another seed, two ended lower, by 1 and 4 meV per formula unit. "], "doubts": ["Some of these results are doubtful; see the notes after them."], "static_permittivity_along_a_b_c": {"r²SCAN+rVV10": [343, 343, 364], "LDA": [196, 196, 262]}, "mean_static_permittivity": {"r²SCAN+rVV10": 350, "LDA": 218}, "principal_static_permittivities": {"r²SCAN+rVV10": [285, 364, 401], "LDA": [178, 215, 262]}, "optical_permittivity_along_a_b_c": {"LDA": [7.28, 7.28, 8.4]}, "its_share_of_the_ions'_permittivity": {"r²SCAN+rVV10": [0.33, 0.33, 0.46], "LDA": [0.17, 0.17, 0.34]}, "gap_eV": {"r²SCAN+rVV10": 2.28, "LDA": 1.91, "HSE06": 3.46, "dielectric-dependent hybrid": 3.1}, "dielectric-dependent_hybrid's_share_of_exact_exchange": 0.131, "space_group": {"r²SCAN+rVV10": "Fmm2, barely polar", "PBEsol": "Fmm2, whose arrangement is itself polar", "LDA": "Fmm2, barely polar"}, "a_b_c_A": {"r²SCAN+rVV10": [4.598, 4.598, 2.959], "LDA": [4.566, 4.566, 2.928]}, "angles_deg": {"r²SCAN+rVV10": [90.0, 90.0, 90.3], "LDA": [90.0, 90.0, 90.3]}, "volume_per_formula_unit_A3": {"r²SCAN+rVV10": 31.28, "LDA": 30.51}, "mean_polar_shift_of_Ti_along_a_b_c_A": {"r²SCAN+rVV10": [0.0, 0.0, 0.0], "LDA": [0.0, 0.0, -0.004]}, "polarisation_of_the_ions'_shifts_by_formal_charges_uC_per_cm2": {"r²SCAN+rVV10": 0.7, "LDA": 0.2}, "what_explains_them_in_r²SCAN+rVV10": {"by_element": {"Ti": {"mean_bond_A": 1.952, "shortest_bond_A": 1.843, "coordination": 5.9, "largest_shift_A": 0.1}, "W": {"mean_bond_A": 1.91, "shortest_bond_A": 1.857, "coordination": 5.9, "largest_shift_A": 0.03}, "Zn": {"mean_bond_A": 2.054, "shortest_bond_A": 2.019, "coordination": 5.9, "largest_shift_A": 0.02}, "O": {"largest_shift_A": 0.16}}, "framework's_bonds": {"ideal": 96, "lost": 0, "new": 0}, "valence_edge": {"over_the_mean_potential_at_the_oxygen_cores_eV": 122.79, "elements'_shares": {"O": 0.97}}, "conduction_edge": {"over_the_mean_potential_at_the_oxygen_cores_eV": 125.07, "elements'_shares": {"Ti": 0.94, "O": 0.05}}}, "changes": {"from": "rutile TiO₂, stress-free", "1000 over the mean static permittivity": {"r²SCAN+rVV10": -0.2, "LDA": 0.5, "methods_agree_on_the_sign": "no", "note": "In PBEsol this change is only an estimate, since a direction in this cell is too flat to resolve. With a force constant of 0.02 eV/Å² there, 1000 over that cell's permittivity is 0.4, but it could be from 0 to 1.2."}, "the permittivity between fields of ±1 MV/cm along the most polarisable axis": {"r²SCAN+rVV10": -104.0, "LDA": -111.0, "methods_agree_on_the_sign": "yes"}, "the gap, in eV": {"r²SCAN+rVV10": 0.07, "LDA": 0.07, "HSE06": 0.06, "dielectric-dependent hybrid": 0.1, "methods_agree_on_the_sign": "yes"}}, "r²SCAN+rVV10_structure": {"cell_A": [[4.587, 4.587, 5.918], [4.587, 4.587, -5.918], [-4.609, 4.609, -5.918]], "fractional_positions": {"Ti": "0.1213 0.3787 0.9920; 0.0003 0.9997 0.0000; 0.3832 0.1168 0.0151; 0.1264 0.8694 0.5000; 0.9972 0.5028 0.5000; 0.3792 0.6337 0.5000; 0.6306 0.3736 0.5000; 0.8663 0.1208 0.5000; 0.2502 0.7498 0.0000; 0.6293 0.8707 0.0080; 0.5003 0.4997 0.0000; 0.8681 0.6319 0.9849; 0.7502 0.2498 0.0000; 0.7463 0.7537 0.5000", "W": "0.2522 0.2478 0.5000", "Zn": "0.5018 0.9982 0.5000", "O": "0.0998 0.1005 0.5000; 0.2236 0.2764 0.6930; 0.4639 0.0361 0.7031; 0.0306 0.4694 0.3070; 0.0983 0.5984 0.9990; 0.2607 0.2393 0.2969; 0.1535 0.1517 0.0024; 0.3483 0.3465 0.0024; 0.5993 0.0973 0.0010; 0.0274 0.9734 0.8044; 0.2767 0.7225 0.8041; 0.1518 0.6508 0.5000; 0.3434 0.8454 0.5000; 0.5266 0.4726 0.8044; 0.2221 0.7770 0.1956; 0.3995 0.4002 0.5000; 0.5974 0.5976 0.5000; 0.7775 0.2233 0.8041; 0.4734 0.5274 0.1959; 0.6546 0.1566 0.5000; 0.8492 0.3482 0.5000; 0.7230 0.2779 0.1956; 0.9726 0.0266 0.1959; 0.7348 0.7652 0.7025; 0.9738 0.5262 0.6944; 0.5323 0.9677 0.2975; 0.4027 0.9007 0.0010; 0.7794 0.7206 0.3056; 0.6510 0.6542 0.9976; 0.8458 0.8490 0.9976; 0.9016 0.4017 0.9990; 0.9024 0.9026 0.5000"}}, "notes_on_the_results": {"doubts": ["In PBEsol a vibration that carries a dipole is so soft that the static permittivity along b (the most polarisable axis in PBEsol) is uncertain by more than 20%.", "The functionals differ more than twofold on the static permittivity along b (the most polarisable axis in PBEsol).", "In PBEsol the cell is polar, so its permittivity may be a frozen ferroelectric's, and far from that at room temperature.", "In PBEsol a vibration is so flat that the space group, and the directions of any tilts or polarisation, aren't settled."]}, "run_times": ["a search with the learned potential PET-MAD, 3 runs (48 atoms): 144 to 292 s each on 16 vCPUs (AMD EPYC, Intel Xeon).", "a search with the learned potential PET-MAD, 3 runs (48 atoms): 244 to 423 s each on 32 vCPUs (AMD EPYC).", "PBEsol relaxation in VASP, 16 runs (48 atoms): 141 to 1,254 s each on 32 vCPUs (AMD EPYC, Intel Xeon).", "PBEsol forces on displaced atoms in VASP, 12 runs (48 atoms): 1,691 to 3,590 s each on 32 vCPUs (AMD EPYC, Intel Xeon).", "r²SCAN+rVV10 relaxation in VASP, 4 runs (48 atoms): 620 to 2,571 s each on 32 vCPUs (AMD EPYC, Intel Xeon).", "PBEsol permittivity and Born charges by perturbation theory in VASP, 3 runs (48 atoms): 3,395 to 4,361 s each on 32 vCPUs (AMD EPYC, Intel Xeon).", "r²SCAN+rVV10 forces on displaced atoms in VASP, 11 runs (48 atoms): 862 to 4,394 s each on 32 vCPUs (AMD EPYC, Intel Xeon).", "r²SCAN+rVV10 forces on a crystal that slides across the grid in VASP, 2 runs (48 atoms): 2,347 to 2,698 s each on 16 vCPUs (AMD EPYC).", "r²SCAN+rVV10 relaxation under constant forces in VASP, 3 runs (48 atoms): 2,282 to 3,644 s each on 32 vCPUs (AMD EPYC).", "r²SCAN+rVV10 levels on a fine mesh in VASP (48 atoms): 1,535 s on 32 vCPUs (AMD EPYC).", "PBEsol relaxation under constant forces in VASP, 2 runs (48 atoms): 517 to 1,211 s each on 32 vCPUs (AMD EPYC).", "PBEsol levels on a fine mesh in VASP, 4 runs (48 atoms): 732 to 1,007 s each on 32 vCPUs (AMD EPYC, Intel Xeon).", "LDA relaxation in VASP, 3 runs (48 atoms): 227 to 1,141 s each on 32 vCPUs (AMD EPYC).", "LDA forces on displaced atoms in VASP, 5 runs (48 atoms): 320 to 1,771 s each on 32 vCPUs (AMD EPYC, Intel Xeon).", "LDA permittivity and Born charges by perturbation theory in VASP (48 atoms): 4,499 s on 32 vCPUs (AMD EPYC).", "LDA relaxation under constant forces in VASP (48 atoms): 544 s on 32 vCPUs (Intel Xeon).", "LDA levels on a fine mesh in VASP (48 atoms): 1,045 s on 32 vCPUs (AMD EPYC).", "HSE06 single point in VASP, 3 runs (48 atoms): 1,983 to 3,080 s each on 32 vCPUs (Intel Xeon).", "dielectric-dependent hybrid single point in VASP (48 atoms): 1,715 s on 32 vCPUs (AMD EPYC)."]}